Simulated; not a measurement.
{"formula": "Ag2GeTe3", "space_group": "Cc", "property": "spin–orbit splittings at the band edges", "method": {"name": "r²SCAN with spin–orbit coupling", "program": "dft", "known_error": "In our tests on 11 semiconductors with no atom heavier than tellurium, r²SCAN's split-off energies were typically 5% under the measured ones (in Carrier and Wei, arXiv:cond-mat/0403409), while its gaps are usually too narrow, and its spin splittings have had only one test against measurement (Sakano et al., arXiv:1205.3005)."}, "notes": ["The bands, and so the gap, were made self-consistent with spin–orbit coupling, with no atom moved.", "The remaining notes are on the crystal's structure and ground state.", "r²SCAN+rVV10 puts Cu's and Ag's filled d levels too high, so such a compound's gap is typically 0.6 to 1.1 eV too narrow, and can close.", "With spin–orbit coupling a gap in r²SCAN+rVV10 is usually too narrow, so it needn't be nearer the real one than the gap without."], "caution": "The crystal's structure or ground state is in some doubt; see the notes after the results.", "values": {"r²SCAN_gap_without_the_coupling_eV": 0.18, "r²SCAN_gap_with_the_coupling_eV": 0.0}, "measured": ["Measured on Ag2GeTe3 (phase not stated): band gap 0.25 eV (thermal gap, transport).", "Measured on Ag2GeTe3 (phase not stated): band gap 0.25 eV (electrical)."], "structure": {"cell": {"a": 7.511, "b": 13.495, "c": 7.538, "beta": 106.66}, "sites": [["Ag", "4a", 0, 0.0948, 0], ["Ag", "4a", 0.048, 0.2653, 0.5526], ["Ge", "4a", 0.0453, 0.4183, 0.0455], ["Te", "4a", 0.4252, 0.2384, 0.6688], ["Te", "4a", 0.4015, 0.4154, 0.1215], ["Te", "4a", 0.3971, 0.073, 0.175]], "relaxed_in": "r²SCAN+rVV10", "starting_structure": "a calculated one from the Open Quantum Materials Database"}, "ground_state": {"method": "r²SCAN+rVV10", "program": "dft", "energy_above_hull_meV_per_atom": 13, "magnetic_order": "none"}, "notes_on_the_results": {"notes": ["With the coupling any gap is under 0.05 eV in this functional, so there are no band edges to tell of.", "HSE06 with the coupling keeps a gap, of 0.27 eV.", "The remaining notes are on the crystal's structure and ground state.", "The crystal's relaxation moved far from the starting structure."]}, "run_times": {"this_property": ["r²SCAN single point, 2 runs (12 atoms): 17 s (3×3×3 k-mesh) and 43 s (5×5×5 k-mesh) on 4 vCPUs (AMD EPYC).", "r²SCAN single point with band energies (12 atoms, 4×4×4 k-mesh, bands at 95 k-points): 24 s on 16 vCPUs (AMD EPYC).", "r²SCAN single point with band energies, 3 runs (12 atoms, 4×4×4 k-mesh): from 33 s (bands at 15 k-points) to 40 s (bands at 20 k-points) on 4 vCPUs (AMD EPYC), summing to 1.8 min.", "r²SCAN+SOC single point with band energies (12 atoms, 36 k-points, with a search for the band edges over many further k-points): 2.9 min on 16 vCPUs (Intel Xeon).", "Together these used 64 vCPU-minutes."]}}